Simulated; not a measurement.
{"formula": "VFeAl12", "space_group": "Amm2", "property": "altermagnetism and spin splitting", "method": {"name": "r²SCAN", "program": "dft", "known_error": "Its classing of a given order agreed with a second analysis for all 137 antiferromagnets in our tests, so it is as sure as the calculated order and structure."}, "notes": ["In the calculated order, spins are opposed in all of the Fe–V pairs at 4.46 Å and in all of the Fe–Fe pairs at 4.97 Å. The real crystal's pattern can be another.", "The remaining notes are on the crystal's structure and ground state.", "r²SCAN puts the magnetic metals Cr, Fe and Co too low in energy beside many of their compounds, so one that has been made can seem unstable, most of all where that element is among its competing phases."], "caution": "The crystal's structure or ground state is in some doubt; see the notes after the results.", "structure": {"cell": {"a": 8.859, "b": 7.549, "c": 6.461}, "sites": [["V", "2a", 0, 0, 0], ["Fe", "2b", 0.5, 0, 0.0814], ["Al", "4c", 0.1517, 0, 0.6736], ["Al", "4c", 0.3512, 0, 0.3917], ["Al", "4d", 0, 0.1877, 0.3246], ["Al", "4e", 0.5, 0.1821, 0.7496], ["Al", "8f", 0.2566, 0.1731, 0.033]], "relaxed_in": "r²SCAN", "starting_structure": "a guess, made by putting other elements into another crystal's structure, and relaxing or resizing it with learned potentials"}, "values": {"is_altermagnet": false, "largest_spin_moment_within_a_sphere_μB": 0.34}, "ground_state": {"method": "r²SCAN", "program": "dft", "energy_above_hull_meV_per_atom": 67, "magnetic_order": "antiferromagnetic"}, "notes_on_the_results": {"notes": ["It isn't an altermagnet, since a translation takes one spin's atoms to the other's, which makes the two spins' bands the same at every k-point. None of the orders that were searched is one.", "The remaining notes are on the crystal's structure and ground state.", "DFT often gives a metal weak moments that the real one lacks, so this one's may not be real."]}}